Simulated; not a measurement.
{"formula": "C12H32O22Yb2", "space_group": "P-1", "property": "band gap and magnetic moments under pressure", "method": {"name": "r²SCAN+rVV10, from cells of slightly less and more volume with the shape and atoms relaxed, at 0 K", "program": "dft", "known_error": "In our tests of r²SCAN on nine mostly stiff crystals without moments, the gap's dE/d ln V was on average 1.0 eV from the measured one and its dE/dP 7 meV per GPa, though a soft crystal's error per GPa can be many times that, and those tests say nothing of a magnet's slopes."}, "notes": ["Its molecules, chains or layers are only weakly bound to one another, so the modulus, and any slope per GPa, is rough.", "The slopes leave out spin–orbit coupling, which can change them.", "The remaining notes are on the crystal's structure and ground state.", "r²SCAN binds trivalent Yb too weakly, by about 0.6 eV for each Yb atom beyond its usual error, and divalent YbCl₂ by 0.4, in our tests against measurement. It also puts Yb's filled 4f levels too high, which narrows the gap of a compound of divalent Yb or closes it.", "Beside the open 4f shell of trivalent Ce, Eu or Yb, the gap in r²SCAN+rVV10 usually opens at the 4f levels, and was 4 to 8 times too narrow in our tests on five oxides.", "With spin–orbit coupling a gap in r²SCAN+rVV10 is usually too narrow, so it needn't be nearer the real one than the gap without.", "r²SCAN+rVV10 can choose the wrong magnetic order, or give one to a crystal that really has none."], "caution": "Some of these results are doubtful; see the notes after them.", "values": {"gap_slope_with_pressure_meV_per_GPa": 24.6, "gap_slope_with_log_volume_eV": -0.57, "least_direct_gap_slope_with_log_volume_eV": -0.58, "log_moment_slope_with_log_volume": null, "hydrostatic_bulk_modulus_GPa": 23.3}, "structure": {"cell": {"a": 6.382, "b": 9.516, "c": 10.291, "alpha": 78.79, "beta": 89.67, "gamma": 69.85}, "sites": [["Yb", "2i", 0.1183, 0.375, 0.1801], ["H", "2i", 0.0254, 0.8354, 0.6269], ["H", "2i", 0.1034, 0.298, 0.6428], ["H", "2i", 0.0942, 0.8519, 0.1547], ["H", "2i", 0.1275, 0.2181, 0.4602], ["H", "2i", 0.2025, 0.0112, 0.6263], ["H", "2i", 0.2343, 0.9818, 0.9573], ["H", "2i", 0.2803, 0.5144, 0.5693], ["H", "2i", 0.3564, 0.1832, 0.6358], ["H", "2i", 0.344, 0.4558, 0.8929], ["H", "2i", 0.3219, 0.6835, 0.1646], ["H", "2i", 0.3548, 0.5737, 0.7652], ["H", "2i", 0.3044, 0.914, 0.4281], ["H", "2i", 0.3622, 0.8404, 0.6479], ["H", "2i", 0.3199, 0.6587, 0.4495], ["H", "2i", 0.3396, 0.9876, 0.2853], ["H", "2i", 0.4419, 0.9051, 0.0877], ["C", "2i", 0.0859, 0.7314, 0.0024], ["C", "2i", 0.2127, 0.7829, 0.0944], ["C", "2i", 0.2925, 0.4749, 0.3763], ["C", "2i", 0.3439, 0.8745, 0.0182], ["C", "2i", 0.3746, 0.5344, 0.4828], ["C", "2i", 0.4954, 0.2119, 0.0702], ["O", "2i", 0.0375, 0.8004, 0.8841], ["O", "2i", 0.025, 0.6162, 0.0448], ["O", "2i", 0.0823, 0.2189, 0.3678], ["O", "2i", 0.087, 0.5297, 0.3376], ["O", "2i", 0.1954, 0.2022, 0.6177], ["O", "2i", 0.2273, 0.9141, 0.5986], ["O", "2i", 0.2656, 0.5139, 0.8057], ["O", "2i", 0.3628, 0.8896, 0.3439], ["O", "2i", 0.4239, 0.3579, 0.0447], ["O", "2i", 0.4221, 0.3709, 0.3219], ["O", "2i", 0.4219, 0.1429, 0.1665]], "relaxed_in": "r²SCAN+rVV10", "starting_structure": "a measured one from the Crystallography Open Database"}, "ground_state": {"method": "r²SCAN+rVV10", "program": "dft", "energy_above_hull_meV_per_atom": 57, "band_gap_eV": 0.99, "band_gap_with_spin_orbit_eV": 0.79, "magnetic_order": "ferromagnetic", "kind_of_order_is_decided_in_this_method": false}, "notes_on_the_results": {"notes": ["With 2% less and more volume (steps of 0.02 in ln V), and the shape and atoms relaxed, in the same magnetic order, the pressure changes by +0.49 and −0.44 GPa, which is a bulk modulus of 23.3 GPa. Each 1% of volume changes a by 0.31%, b by 0.22% and c by 0.32%, and the angles too.", "The r²SCAN+rVV10 gap changes by +12 meV when squeezed and by −11 meV when stretched, so dE/d ln V is −0.57 eV and dE/dP is 24.6 meV per GPa.", "The gap stays direct, so the least direct gap has nearly the same slope.", "The moments are too weak for a slope, at 0.031 μB per atom. From the squeezed cell to the stretched one, the integral of the spin density's size is 0.031, 0.031 and 0.031 μB per atom.", "A slope of under 1 eV in the volume is within the method's error, so even its sign is unsure.", "The remaining notes are on the crystal's structure and ground state.", "Its volume ends 6% smaller than in the measured structure from which it began. The calculation leaves out thermal and zero-point expansion.", "The magnetic order is undecided, since the lowest states are too close to rank with confidence."]}, "run_times": {"this_property": ["r²SCAN+rVV10 relaxation in a fixed cell, 9 runs (68 atoms, 72 k-points, spin-polarised): from 7.2 min (1 step) to 37 min (14 steps) on 16 vCPUs, summing to 3.2 h.", "r²SCAN+rVV10 single point with band energies, 3 runs (68 atoms, 72 k-points, spin-polarised): from 58 s (bands at 42 k-points) to 81 s (bands at 53 k-points) on 16 vCPUs (AMD EPYC), summing to 3.5 min.", "Together these used 53 vCPU-hours."]}}